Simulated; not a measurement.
{"formula": "La2S3", "space_group": "Pnma", "property": "point defect", "of": {"defect": "Mg on La's site", "site": ["La", "4c", 0.2645, 0.25, 0.9558]}, "method": {"name": "r²SCAN+rVV10 supercell at one k-point, searched from several starting structures in PBEsol, corrected for its size, and set against HSE06's band edges", "program": "VASP 6.6.1, with our DFT code for the band edges and the permittivity, and pydefect 0.10.1 for the correction", "known_error": "Twenty-four acceptors' levels were 0.26 eV from measured ones on average, and mostly too deep, and localised holes were up to 0.8 eV too deep; formation energies were 0.5 eV off for Schottky and Frenkel pairs, nearly all in halides, and a like calculation of neutral oxygen vacancies was 0.8 eV off."}, "notes": ["Charges from +1 to −1 were calculated, in a supercell of 80 atoms whose images lie 11.2 Å apart. There, at one mean-value k-point, away from Γ, VASP relaxed twelve defect structures with PBEsol, and then, with r²SCAN+rVV10, the best at each charge that the defect held. A relaxation stops, often at its first step in the second functional, once it is predicted to gain under 4 meV more in the first or 8 meV in the second, and that gain is counted. One that runs out of steps may have up to 50 meV left. The size correction (after Kumagai and Oba) uses a static permittivity of 18 to 20 by axis. Of two sites it is on the one that is lowest at a charge of −1, by 0.24 eV in PBEsol. Its other charges were started only there, and on another site its levels may differ.", "The remaining notes are on the crystal's structure and ground state.", "The gap in r²SCAN+rVV10 is typically 20 to 30% too narrow, by our tests."], "caution": "Some of these results are doubtful; see the notes after them.", "values": {"host_band_gap_eV": 1.73, "stable_charges": [1, 0, -1], "transition_levels": [{"charges": "+1/0", "above_valence_band_eV": 0.61, "below_conduction_band_eV": 1.12}, {"charges": "0/-1", "above_valence_band_eV": 0.76, "below_conduction_band_eV": 0.97, "kind": "hole localised at the defect"}], "formation_energy_with_fermi_level_at_valence_band_top_eV": {"+1": 1.03, "0": 1.64, "-1": 2.4}, "formation_energy_with_fermi_level_in_mid_gap_eV": 1.53, "growth_for_these_energies": {"favours_the_defect": "most", "chemical_potentials_from_elements_at_0_K_eV": {"Mg": -2.98, "La": -5.72}, "in_equilibrium_with": ["solid LaS₂ from the Materials Project", "solid MgS from the Materials Project"]}, "unpaired_electrons": {"+1": 0, "0": 1, "-1": 0}, "capture_of_a_carrier": {"charge_before": 0, "captures": "electron", "zero_phonon_line_eV": 0.97, "relaxation_energy_eV": 0.44, "mean_phonon_energy_meV": 27, "huang_rhys_factor": 16.7, "classical_barrier_to_nonradiative_capture_eV": 0.16, "emission_peak_if_radiative_eV": 0.53, "emission_width_at_300_K_eV": 0.37}}, "structure": {"cell": {"a": 7.587, "b": 4.15, "c": 15.844}, "sites": [["La", "4c", 0.145, 0.25, 0.2045], ["La", "4c", 0.2645, 0.25, 0.9558], ["S", "4c", 0.0103, 0.25, 0.3903], ["S", "4c", 0.1462, 0.25, 0.7802], ["S", "4c", 0.3714, 0.25, 0.567]], "relaxed_in": "r²SCAN+rVV10", "starting_structure": "a measured one from the Crystallography Open Database"}, "ground_state": {"method": "r²SCAN+rVV10", "program": "our DFT code", "energy_above_hull_meV_per_atom": 0, "magnetic_order": "none"}, "notes_on_the_results": {"notes": ["Aligned by the mean electrostatic potential, HSE06's valence-band top lies 0.32 eV below r²SCAN+rVV10's, and its conduction-band bottom 0.12 eV above r²SCAN+rVV10's, whose gap is 1.29 eV with the supercell's settings. Unless it is said below, a deep level stays put while those edges move, so its depth changes by that edge's shift.", "At the level (0/−1) the hole is localised on a single S (one with 4 La neighbours). Its energy is taken from the orbital that it empties, in the distorted cell with that orbital filled, since r²SCAN would spread it out, and moves with the valence-band top from r²SCAN to HSE06.", "At a charge of −1, it has 6 S at 2.56 to 3.04 Å, where La had 7 S at 2.88 to 3.07 Å (of which 1 S is now 3.79 Å away), and lies 0.5 Å off the site. At a charge of +1, it has 5 S at 2.45 to 2.63 Å, where La had 7 S at 2.88 to 3.07 Å (of which 2 S are now 3.36 to 3.96 Å away), and lies 0.8 Å off the site, and one S atom has moved 1.8 Å towards the defect's site, and two S have formed a bond of 2.12 Å. At a charge of 0 the defect has the localised hole. 54% of its orbital is on one S, with 21% in all on three more S nearby. The first S's 4 bonds to La, of 2.83 to 2.93 Å, lengthen by between 0.04 and 0.09 Å.", "At a charge of 0 the defect can capture an electron from the conduction-band bottom, which frees 0.97 eV. The atoms then move, by 2.8 amu^½ Å in mass-weighted distance, and give 0.44 eV to phonons, so the emission peaks at 0.53 eV. Of that relaxation, 0.14 eV is the correction for the cell's size, mostly for the ions' polarisation beyond it. The motion and its forces are only those within the cell. By the forces that set off that motion, the phonons' mean energy is 27 meV, and so the Huang–Rhys factor is 17. That makes the band 0.25 eV wide at half its height in the cold, and 0.37 eV at 300 K. The two states' parabolas cross 0.16 eV up, which is the classical barrier to capture without light. Any error in HSE06's gap passes into these energies. Stiff modes rule the phonons' mean energy, so the Huang–Rhys factor is a lower bound. In our tests in GaN, this method's emission peaks were 0.15 to 0.9 eV too low.", "Much of the conduction-band bottom lies on La, whose 4f levels r²SCAN+rVV10 misplaces, so the defect's levels are less sure than usual.", "The charge 0 is stable by only 0.08 eV, which is within this method's error, so it may not be stable at all. This Mg has no valence electron left to give once the defect's charge is −1, so at +1 the further holes are on the host's atoms. Only the nearest neighbours are listed, so longer bonds may be left out.", "The remaining notes are on the crystal's structure and ground state.", "Learned potentials relaxed some other structures of this formula and put them higher, and DFT didn't calculate them, so one may still be lower."]}, "run_times": {"this_property": ["Our DFT code, r²SCAN single point, 2 runs (20 atoms): 29 s (24 k-points) and 52 s (80 k-points) on 4 vCPUs (AMD EPYC).", "Our DFT code, r²SCAN single point with band energies (20 atoms, 24 k-points, bands at 44 k-points): 15 s on 16 vCPUs (AMD EPYC).", "Our DFT code, r²SCAN single point with band energies (20 atoms, 24 k-points, bands at 4 k-points): 21 s on 4 vCPUs (AMD EPYC).", "Our DFT code, HSE06 single point with band energies (20 atoms, 30 k-points, bands at 1 k-point): 2.1 min on 32 vCPUs (AMD EPYC).", "Our DFT code, r²SCAN single point with band energies (20 atoms, 40 k-points, bands at 4 k-points): 22 s on 4 vCPUs (AMD EPYC).", "Our DFT code, r²SCAN DFPT Γ-point phonons, permittivity and Born charges with their ground state (20 atoms, 40 k-points, further k-points of its own for the field's response): 1.7 min on 16 vCPUs (AMD EPYC).", "pydefect, finite-size charge corrections, 22 runs: 2 to 3 s each on 4 vCPUs, summing to 49 s.", "Its runs, timed or not, include those on the perfect crystal, and any on an element, but not those behind its hull of competing phases."]}}